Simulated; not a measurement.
{"material": "amorphous SiO₂/largely crystalline HfO₂ with an oxide layer of 50% Dy and 50% La", "family": "dipole layers between amorphous silica and largely crystalline hafnia", "design": {"dopant": "La", "codopant": "Dy", "share": 50}, "added_cations_1e14_per_cm2": {"Dy": 3.63, "La": 3.63}, "method": "Learned potentials made this structure. NEP89 quenched the two films, and PET-MAD relaxed them, and then, with every mass set to 25 u, melted the middle of the stack at 5000 K, held it at 3200 K for 4.5 ps, cooled it to 1400 K in 9 ps and then to 100 K, and relaxed it. r²SCAN in our DFT code at 500 eV (PAW, Γ point, dipole correction) then relaxed it for up to 12 steps, towards 0.12 eV/Å. Atoms tagged 0 stayed where the potentials put them, and those tagged 2 moved as one body. The undoped stacks' and crystalline oxides' values were calculated beforehand in our DFT code, with the same PAW files. A threshold shift is the vacuum step of a blank, which is the same stack with a layer of HfO₂, less this stack's. The learned potential is poor for open 4f shells, so it melted Y in place of Dy, and only the DFT relaxation tells the two apart. There Dy is trivalent, with its 4f electrons held in the core, so their levels are left out of the gap.", "check_against_measurements": "This method missed its check: for six elements, differences between mean shifts were 0.32 V off, where 0.25 was allowed and predicting no change gives 0.44. That supports a large change's direction, and not its size. The other quantities are unchecked. Measured with Dy alone, in other stacks: about −0.25 V from a 1 nm cap, of which an unknown share reached the interface (Van Elshocht et al., Journal of Vacuum Science and Technology B 27, 209, 2009).", "limits": "There is no silicon channel, gate metal or fixed charge, and the layer was put at the interface by hand. The potentials have no explicit long-range electrostatics. PET-MAD's energies favour large dipoles more than r²SCAN's do, so it probably exaggerates differences between layers. The slab's free faces can set its gap. The melt's height is fixed by an assumed volume for each oxide, which the added thickness mostly repeats.", "note": "This is one small glass. Its step scatters from glass to glass by 0.6 to 1.2 V, depending on the layer, so only the mean of many is a prediction. A state's shares are as our DFT code divides it among the atoms, and another division would give other shares.", "caution": "Some of these results are doubtful; see the notes after them.", "zero_of_the_shifts": "The blank only adds HfO₂ to HfO₂, which should shift nothing, yet its vacuum step lies 0.26 ± 0.05 V from that of the stack with no layer, for an unknown cause. So the zero of these shifts is unsure by about that much, and those from the blank were mostly more negative than the measured ones.", "threshold_shift_of_all_cells_V": {"mean": -0.479, "standard_error": 0.073, "cells": 128, "mean_from_the_stack_with_no_layer": -0.215}, "r2SCAN": {"vacuum_step_hafnia_less_silica_eV": 0.001, "slab_gap_eV": 3.779, "highest_filled_state_shares": {"O": 0.95, "Si": 0.01, "Hf": 0.02, "La": 0.01, "Dy": 0.02}, "lowest_empty_state_shares": {"O": 0.69, "Si": 0.24, "Hf": 0.0, "La": 0.01, "Dy": 0.06}, "threshold_shift_V": -1.526, "largest_force_left_eV_per_angstrom": 0.074, "dopants": {"Dy": {"effective_coordination_number": 4.31, "oxygen_bond_angstrom": 2.186, "share_of_its_oxygens_on_Si": 0.72, "share_of_its_oxygens_on_Hf": 0.33}, "La": {"effective_coordination_number": 5.55, "oxygen_bond_angstrom": 2.432, "share_of_its_oxygens_on_Si": 0.47, "share_of_its_oxygens_on_Hf": 0.53}}, "Si_O_Si_bridges": 41, "oxygens_on_one_Si": 14, "O_O_bonds": 0}, "structure_from_the_learned_potentials": {"cell_angstrom": [10.5, 10.5, 29.0], "elements": "O Si Si O O O Si O O O O Si O Si Si O Si Si O O O Si Si O O O O O O O O O Si O O O Si Si O O O Si O O O O Si O Si O Si O O O O Si O O Si Si O O Si Si O O Si O Si O O O Hf O O Hf O O Hf O O O Hf Hf Hf O O Hf O O Hf O O Hf O O O Hf O O O O O O Hf Hf O O O O O O O O O O O Hf Hf O O O O O O Hf Hf O O Hf O O Hf Hf Hf O O O O Hf O Hf Hf Hf O La O O O O O Dy O Dy O La O O La Dy Dy O La O", "tags": "11011110011110101111101110110111100101000000001100000110011111001001000012212211222112212211122211111112211121121222122111212212221122222111122111111111111111111111", "positions_angstrom": [[1.396, 2.346, 9.356], [2.262, 8.543, 9.214], [0.545, 3.571, 8.762], [2.897, 3.339, 11.314], [0.411, 4.693, 9.916], [10.388, 1.893, 16.018], [7.691, 2.951, 10.757], [4.433, 6.752, 5.175], [5.133, 9.379, 5.671], [7.786, 9.549, 9.839], [4.821, 5.496, 9.416], [9.622, 5.365, 10.654], [9.112, 0.898, 13.668], [8.955, 9.348, 6.812], [6.673, 9.267, 11.037], [5.259, 4.156, 5.231], [2.025, 9.8, 11.906], [10.19, 0.803, 12.419], [3.236, 9.37, 12.902], [3.976, 1.687, 9.462], [9.273, 5.52, 14.198], [8.358, 6.497, 8.065], [3.947, 10.367, 14.044], [8.836, 4.077, 11.181], [6.742, 4.066, 10.008], [4.256, 7.725, 7.612], [8.873, 6.357, 9.612], [0.989, 7.201, 13.988], [6.817, 6.023, 7.989], [7.018, 2.489, 12.101], [0.729, 10.066, 12.863], [7.128, 9.88, 12.427], [4.6, 0.202, 9.21], [9.848, 2.943, 7.788], [9.446, 10.3, 8.025], [4.486, 1.27, 13.45], [4.066, 5.213, 5.609], [2.668, 2.067, 10.362], [5.896, 3.523, 7.641], [5.955, 1.586, 5.716], [10.474, 4.151, 5.498], [6.244, 3.152, 6.095], [1.408, 8.662, 7.848], [2.59, 8.597, 5.608], [10.284, 9.016, 5.886], [8.441, 7.936, 7.385], [0.11, 5.955, 13.471], [9.804, 0.339, 10.876], [6.064, 0.06, 6.329], [7.864, 3.404, 5.909], [1.165, 8.214, 6.315], [2.559, 4.74, 5.161], [1.379, 4.453, 7.664], [8.12, 1.776, 9.678], [2.41, 0.731, 11.257], [1.242, 4.994, 6.113], [0.971, 6.608, 6.144], [2.663, 6.893, 9.357], [9.261, 0.877, 15.389], [8.817, 0.257, 9.563], [5.408, 10.17, 10.477], [1.3, 4.786, 13.431], [9.262, 3.897, 6.573], [3.867, 6.323, 8.402], [3.347, 9.687, 9.046], [5.434, 0.229, 7.829], [4.122, 8.143, 6.014], [1.657, 8.73, 10.719], [6.134, 4.733, 8.702], [9.126, 5.378, 7.215], [7.634, 10.082, 6.172], [3.843, 5.244, 7.208], [5.572, 7.967, 15.729], [5.49, 7.618, 22.022], [5.489, 10.341, 21.828], [0.168, 1.857, 18.114], [8.99, 7.617, 22.02], [7.242, 5.131, 23.783], [0.194, 7.371, 18.516], [7.076, 3.776, 16.659], [8.992, 10.34, 21.829], [0.239, 2.69, 23.833], [8.99, 3.838, 23.41], [8.768, 4.799, 19.683], [7.418, 2.272, 17.853], [3.739, 5.132, 23.784], [8.988, 2.367, 22.02], [3.767, 7.554, 18.437], [3.739, 7.94, 23.835], [7.239, 2.69, 23.839], [8.962, 10.072, 19.753], [8.911, 0.766, 18.121], [8.724, 6.006, 18.126], [8.991, 9.087, 23.412], [0.24, 7.939, 23.835], [0.241, 10.382, 23.786], [0.3, 8.92, 20.041], [2.185, 4.793, 19.696], [5.495, 6.254, 18.217], [5.452, 8.793, 17.846], [7.243, 6.238, 20.21], [9.038, 8.516, 18.398], [3.724, 0.984, 20.128], [0.239, 5.132, 23.784], [1.99, 3.837, 23.41], [7.203, 7.596, 18.516], [7.097, 9.038, 19.909], [0.363, 6.957, 16.589], [7.24, 10.38, 23.786], [1.483, 3.325, 18.58], [5.671, 1.23, 18.056], [8.992, 5.091, 21.826], [2.292, 5.996, 18.155], [1.991, 10.34, 21.829], [5.49, 5.092, 21.827], [5.49, 2.366, 22.023], [7.254, 1.003, 20.202], [5.49, 3.838, 23.41], [7.239, 6.502, 22.31], [9.275, 3.288, 18.519], [1.825, 0.646, 17.97], [0.224, 5.858, 20.006], [1.99, 2.366, 22.021], [0.22, 1.01, 20.099], [3.74, 2.69, 23.836], [3.74, 1.251, 22.312], [5.484, 4.97, 19.744], [7.24, 7.939, 23.837], [1.989, 5.091, 21.827], [1.99, 9.087, 23.411], [6.99, 3.704, 19.461], [3.814, 9.007, 19.829], [0.239, 6.502, 22.309], [5.491, 9.088, 23.412], [0.238, 1.251, 22.31], [1.99, 7.618, 22.019], [3.74, 10.381, 23.787], [1.922, 8.541, 18.146], [3.949, 3.79, 19.346], [1.998, 10.049, 19.697], [3.748, 6.271, 20.211], [7.239, 1.252, 22.312], [3.739, 6.502, 22.309], [5.5, 10.386, 19.642], [6.174, 6.456, 14.529], [1.169, 8.994, 15.574], [5.266, 9.623, 14.655], [7.356, 7.605, 16.492], [2.8, 0.263, 15.107], [2.908, 3.497, 15.765], [7.728, 1.295, 15.75], [2.332, 5.431, 11.508], [3.717, 7.424, 16.252], [7.998, 5.578, 15.936], [9.707, 9.872, 15.681], [2.201, 5.668, 15.758], [10.338, 6.214, 11.825], [0.447, 2.189, 12.461], [2.272, 2.511, 13.783], [6.734, 1.021, 13.657], [5.986, 6.059, 12.417], [6.345, 7.696, 11.152], [3.554, 2.192, 17.623], [3.978, 5.897, 12.561]]}, "structure_after_r2SCAN": {"cell_angstrom": [10.5, 10.5, 29.0], "elements": "O Si Si O O O Si O O O O Si O Si Si O Si Si O O O Si Si O O O O O O O O O Si O O O Si Si O O O Si O O O O Si O Si O Si O O O O Si O O Si Si O O Si Si O O Si O Si O O O Hf O O Hf O O Hf O O O Hf Hf Hf O O Hf O O Hf O O Hf O O O Hf O O O O O O Hf Hf O O O O O O O O O O O Hf Hf O O O O O O Hf Hf O O Hf O O Hf Hf Hf O O O O Hf O Hf Hf Hf O La O O O O O Dy O Dy O La O O La Dy Dy O La O", "tags": "11011110011110101111101110110111100101000000001100000110011111001001000012212211222112212211122211111112211121121222122111212212221122222111122111111111111111111111", "positions_angstrom": [[1.405, 2.334, 9.299], [2.28, 8.558, 9.194], [0.545, 3.571, 8.762], [2.881, 3.412, 11.22], [0.398, 4.71, 9.883], [10.618, 1.706, 15.598], [7.702, 2.97, 10.771], [4.433, 6.752, 5.175], [5.133, 9.379, 5.671], [7.674, 9.542, 9.711], [4.825, 5.5, 9.418], [9.614, 5.38, 10.624], [9.127, 0.853, 13.433], [8.955, 9.348, 6.812], [6.614, 9.259, 10.961], [5.259, 4.156, 5.231], [2.113, 9.839, 11.844], [10.204, 0.775, 12.212], [3.316, 9.388, 12.83], [3.983, 1.739, 9.387], [9.254, 5.586, 14.078], [8.358, 6.497, 8.065], [4.062, 10.433, 13.907], [8.834, 4.102, 11.152], [6.747, 4.068, 9.996], [4.256, 7.725, 7.612], [8.862, 6.383, 9.601], [1.149, 7.195, 13.671], [6.817, 6.023, 7.989], [6.976, 2.608, 12.11], [0.839, 10.178, 12.799], [7.176, 9.9, 12.29], [4.573, 0.237, 9.187], [9.848, 2.943, 7.788], [9.446, 10.3, 8.025], [4.534, 1.325, 13.271], [4.066, 5.213, 5.609], [2.684, 2.117, 10.304], [5.896, 3.523, 7.641], [5.955, 1.586, 5.716], [10.474, 4.151, 5.498], [6.244, 3.152, 6.095], [1.408, 8.662, 7.848], [2.59, 8.597, 5.608], [10.284, 9.016, 5.886], [8.441, 7.936, 7.385], [0.114, 5.987, 13.396], [9.83, 0.125, 10.756], [6.064, 0.06, 6.329], [7.864, 3.404, 5.909], [1.165, 8.214, 6.315], [2.559, 4.74, 5.161], [1.379, 4.453, 7.664], [8.144, 1.753, 9.746], [2.492, 0.76, 11.185], [1.242, 4.994, 6.113], [0.971, 6.608, 6.144], [2.668, 6.902, 9.347], [9.374, 0.734, 15.119], [8.774, 0.206, 9.528], [5.34, 10.186, 10.466], [1.211, 4.723, 13.341], [9.262, 3.897, 6.573], [3.867, 6.323, 8.402], [3.33, 9.725, 8.973], [5.434, 0.229, 7.829], [4.122, 8.143, 6.014], [1.707, 8.746, 10.702], [6.134, 4.733, 8.702], [9.126, 5.378, 7.215], [7.634, 10.082, 6.172], [3.843, 5.244, 7.208], [5.76, 7.992, 15.427], [5.676, 7.477, 21.595], [5.674, 10.2, 21.402], [0.35, 1.737, 17.756], [9.175, 7.476, 21.594], [7.427, 4.99, 23.356], [0.397, 7.218, 18.117], [6.934, 3.576, 16.479], [9.178, 10.2, 21.402], [0.425, 2.55, 23.406], [9.175, 3.698, 22.983], [8.961, 4.668, 19.267], [7.544, 2.082, 17.625], [3.924, 4.991, 23.357], [9.173, 2.226, 21.594], [3.955, 7.422, 18.065], [3.924, 7.799, 23.409], [7.425, 2.549, 23.412], [9.165, 9.916, 19.344], [9.123, 0.615, 17.726], [8.866, 5.852, 17.689], [9.177, 8.947, 22.985], [0.426, 7.799, 23.408], [0.426, 10.241, 23.359], [0.48, 8.774, 19.652], [2.4, 4.655, 19.273], [5.707, 6.117, 17.756], [5.659, 8.677, 17.513], [7.432, 6.114, 19.784], [9.244, 8.367, 17.991], [3.888, 0.836, 19.695], [0.424, 4.991, 23.357], [2.176, 3.697, 22.983], [7.418, 7.478, 18.136], [7.311, 8.907, 19.534], [0.656, 6.865, 16.21], [7.425, 10.24, 23.359], [1.67, 3.176, 18.218], [5.808, 1.014, 17.665], [9.177, 4.95, 21.399], [2.534, 5.85, 17.732], [2.176, 10.2, 21.402], [5.676, 4.951, 21.4], [5.676, 2.226, 21.596], [7.44, 0.892, 19.735], [5.676, 3.697, 22.984], [7.425, 6.362, 21.883], [9.436, 3.162, 18.081], [1.964, 0.491, 17.572], [0.415, 5.701, 19.572], [2.176, 2.225, 21.594], [0.4, 0.88, 19.695], [3.925, 2.55, 23.409], [3.925, 1.11, 21.885], [5.691, 4.83, 19.306], [7.426, 7.799, 23.41], [2.174, 4.951, 21.4], [2.176, 8.947, 22.984], [7.213, 3.56, 19.202], [3.996, 8.854, 19.466], [0.424, 6.361, 21.882], [5.676, 8.947, 22.985], [0.424, 1.111, 21.884], [2.175, 7.477, 21.592], [3.925, 10.241, 23.36], [2.116, 8.402, 17.806], [4.156, 3.656, 18.924], [2.182, 9.915, 19.301], [3.97, 6.13, 19.788], [7.424, 1.111, 21.885], [3.925, 6.362, 21.882], [5.666, 10.205, 19.238], [6.174, 6.352, 14.274], [1.308, 8.977, 15.335], [5.417, 9.719, 14.469], [7.53, 7.519, 16.112], [2.958, 0.299, 15.014], [3.04, 3.439, 15.435], [7.888, 1.242, 15.544], [2.248, 5.474, 11.494], [3.9, 7.489, 15.908], [7.834, 5.383, 15.664], [9.763, 9.711, 15.341], [2.571, 5.658, 15.295], [10.334, 6.251, 11.751], [0.362, 2.199, 12.103], [2.104, 2.392, 13.679], [6.777, 1.03, 13.558], [5.877, 5.933, 12.21], [6.232, 7.7, 11.096], [3.738, 2.04, 17.225], [3.879, 5.885, 12.629]]}, "notes_on_the_results": {"known_limit": "Where our DFT code holds a lanthanide's 4f shell in the core, it uses pslibrary's PAW files with an added f projector. That projector was set by agreement with VASP, so a repeat in VASP isn't wholly independent. "}, "run_times": ["melt and quench of 2 cells with the learned potential PET-MAD, 64 runs (164 atoms): 2,774 to 5,912 s each on 4 vCPUs (AMD EPYC, Intel Xeon).", "r²SCAN relaxation in our DFT code, 128 runs (164 atoms): 111 to 2,070 s each on 16 vCPUs (AMD EPYC, Intel Xeon).", "HSE06 single point in our DFT code, 4 runs (164 atoms): 469 to 1,177 s each on 16 vCPUs (AMD EPYC, Intel Xeon)."]}